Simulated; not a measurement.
{"formula": "La3Te4", "space_group": "I-43d", "property": "orbital make-up of the electronic states", "method": {"name": "r²SCAN+rVV10, with Löwdin's projections of the states", "program": "our DFT code", "known_error": "In our tests on 61 crystals, our DFT code and VASP agreed within 0.05 eV on a centre and 1 point on a share nine times in ten, but another choice of orbitals often changes a share by 10 to 60% of itself, and typically moves a centre by 0.1 eV, or by 0.3 for an early metal's d and 0.7 for a metal's p."}, "notes": ["Our DFT code projects the states on free atoms' orbitals, made orthogonal by Löwdin's method, and our own script averages over energy, so counts and shares are approximate.", "A shell's centre is the mean energy of the middle 80% of its filled states, over all its element's atoms, and its marks are the means around their 10% and 90% points. Its count includes its share of the bonds, so a formally empty shell has one too.", "Energies are from the Fermi level, and states are counted down to −12 eV, or −17 for La 5d, Te 5s and Te 5p. A shell may have gaps between its marks, so its centre is a mean and needn't be a level. Weight in a distant band can pull a mark far out, and the centre too.", "Densities of states are of both spins, and are converged to about 5%, except beside narrow peaks and in dips. Those at the Fermi level are averaged over about 0.1 eV, so beside a steep edge they take in its tail.", "The rest of the states lies in shells that aren't named, such as most elements' outer s, or in no orbital, as between the atoms. Most metals' empty p shells aren't projected on, so their neighbours' counts and shares take in part of that weight.", "The d shell of La is wide enough to take in part of the neighbours' states, so its weight in the filled states and at the Fermi level can be too high.", "The f shell of La is empty in the free atom, so its count is mixed in from other states, and its weight in the filled states and at the Fermi level depends much on the projection.", "These states are calculated without spin–orbit coupling, which would split Te 5p."], "structure": {"cell": {"a": 9.657}, "sites": [["La", "12a", 0.375, 0, 0.25], ["Te", "16c", 0.0755, 0.0755, 0.0755]], "relaxed_in": "r²SCAN+rVV10", "starting_structure": "a measured one from the Crystallography Open Database"}, "values": {"filled_shells": {"La 5d": {"electrons_per_atom": 2.0, "centre_eV": null, "lower_mark_eV": null, "upper_mark_eV": -1.0}, "La 4f": {"electrons_per_atom": 0.2, "centre_eV": -2.43, "lower_mark_eV": -4.6, "upper_mark_eV": -0.1}, "Te 5s": {"electrons_per_atom": 1.7, "centre_eV": -12.18, "lower_mark_eV": -12.7, "upper_mark_eV": -11.3}, "Te 5p": {"electrons_per_atom": 4.4, "centre_eV": -3.86, "lower_mark_eV": -5.3, "upper_mark_eV": -2.4}}, "states_at_the_fermi_level_per_eV_per_atom": 0.89, "mean_states_per_eV_per_atom_in_ranges_from_the_fermi_level": {"−1.5 to 0 eV": 0.096, "−0.3 to 0 eV": 0.45, "0 to 0.3 eV": 1.25, "0 to 1.5 eV": 4.21}, "shares_at_the_fermi_level_percent": {"La 5d": 66, "La 4f": 20, "Te 5p": 7, "Te 5s": 1, "the rest": 6}, "states_at_the_fermi_level_per_eV_per_atom_of_its_element": {"La 5d": 1.37, "La 4f": 0.4, "Te 5s": 0.021, "Te 5p": 0.1}}, "ground_state": {"method": "r²SCAN+rVV10", "program": "our DFT code", "energy_above_hull_meV_per_atom": 1, "magnetic_order": "none"}, "notes_on_the_results": {"notes": ["Part of La 5d lies far down, among the s bands, which pull its lower mark down to −9.8 eV, and can pull its centre too, which comes out at −3.98 eV, so neither is given as a value.", "Within 1.5 eV of the Fermi level the density of states, per eV and atom and averaged over about 0.1 eV, is highest (15.25) at +1.15 eV. It stays above half of that from +1.02 to +1.33 eV. Unaveraged, it is under 0.002, as in a gap or a very light band, from about −1.98 to −0.48 eV."]}, "run_times": {"this_property": ["Our DFT code, r²SCAN+rVV10 single point with density of states (14 atoms, 5×5×5 k-mesh, 10×10×10 k-mesh for the density of states): 48 s on 16 vCPUs (AMD EPYC)."]}}